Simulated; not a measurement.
{"material": "amorphous Zn₄₆Al₃₀In₁₇Hf₇ oxide", "family": "amorphous oxide semiconductors", "design": {"base": "Zn", "second": "Hf", "second_percent": 7, "third": "In", "third_percent": 17, "fourth": "Al", "fourth_percent": 30}, "nominal_atomic_percent": {"Al": 13.02, "Hf": 3.04, "In": 7.38, "O": 56.62, "Zn": 19.96}, "method": "One cell of this glass, which learned potentials quenched from the melt and DFT then relaxed. One cell's values scatter about the glass's. Springs kept the hot anions from pairing. So fast a quench leaves more disorder than a real glass has, and the composition may really crystallise or unmix. VASP then calculated the cells in r²SCAN+rVV10 at one k-point, without spin. A cell counts as relaxed if no force is over 0.15 eV/Å. A learned potential proposes how the ions follow a strain or a field, and directions in which it slides are pinned. That can leave one cell's modulus a fifth too high. The moduli are Voigt's averages, an upper bound. Neighbours are counted within 1.32 times the cation's usual distance to its three nearest anions, and their means are over the cations. The mean bond length averages each kind of bond's median. The formation energy is from the elements' crystals and molecules, whose runs had their own cutoff and k-meshes, with no correction. The electrons' responses are plain r²SCAN's. The spectrum is of independent electrons on a finer mesh, with the empty bands raised by HSE06's shift. Tauc's line is fitted where α is 30,000 to 200,000 per cm, and no gap is given where it ends well below the cells' lowest transitions. The index is at 633 nm, from ε∞ in a finite field, with that spectrum's dispersion.", "check_against_measurements": {"summary": "Against measurements on dense films and bulk glasses of oxides and oxynitrides, this method's mean error, and its root-mean-square error in a change, were: density 1% low and 5% (45 cases); Young's modulus 18% low and 21% (29 cases); index 1% high and 3% (34 cases); dielectric constant κ 3% low and 37% (76 cases); Tauc gap 13% low and 23% (31 cases, and 1 with no value). Over amorphous materials of all sorts, they were 1% high and 2% for 50 bond lengths, and 1% high and 13% for 53 coordination numbers. No formation energy or thermal conductivity was compared.", "properties": {"density": {"bar": "met", "least_change_taken_as_resolved": "12%"}, "Young's modulus": {"bar": "missed, with an error in a change of 21% (23% among films), against a bar of 11% and 64% for predicting no change", "least_change_taken_as_resolved": "26%"}, "refractive index": {"bar": "missed, with an error in a change of 4.1% among films, against a bar of 3.5% and 19% for predicting no change", "least_change_taken_as_resolved": "7%"}, "dielectric constant κ": {"bar": "missed, with an error in a change of 37% (45% among films), against a bar of 15% and 90% for predicting no change", "least_change_taken_as_resolved": "57%"}, "mean bond length": {"bar": "missed, with an error in a change of 2.7% among films, against a bar of 2% and 22% for predicting no change", "least_change_taken_as_resolved": "4%"}, "mean coordination number": {"bar": "missed, with an error in a change of 13% (15% among films), against a bar of 10% and 69% for predicting no change", "least_change_taken_as_resolved": "17%"}}}, "atoms_in_the_cell": {"Al": 13, "Hf": 3, "In": 7, "O": 56, "Zn": 20}, "density_g_per_cm3": 5.355, "youngs_modulus_gpa": 105.175, "mean_coordination": 4.605, "mean_bond_length_angstrom": 1.965, "formation_energy_ev_per_atom": -2.307, "static_dielectric_constant": 14.409, "refractive_index": 1.912, "bulk_modulus_gpa": 109.089, "shear_modulus_gpa": 39.265, "electronic_dielectric_constant": 3.531, "hse06_gap_between_levels_at_gamma_ev": 3.143, "failures": [], "structure_from_the_learned_potential": {"cubic_cell_side_angstrom": 10.698, "positions_angstrom": {"Al": [[9.004, 1.25, 9.714], [1.522, 8.645, 2.871], [2.535, 5.847, 1.534], [1.548, 4.681, 9.738], [5.123, 7.21, 7.105], [6.704, 7.071, 1.725], [9.288, 8.086, 2.935], [8.848, 4.981, 3.475], [10.553, 7.029, 8.416], [7.469, 9.994, 1.127], [5.505, 8.532, 9.601], [0.718, 6.029, 4.207], [4.695, 9.93, 6.569]], "Hf": [[1.574, 1.145, 10.639], [6.756, 2.918, 8.724], [4.323, 8.788, 1.847]], "In": [[2.409, 8.277, 9.69], [3.969, 3.208, 2.993], [0.604, 3.28, 2.186], [2.665, 0.58, 4.487], [4.679, 5.599, 9.427], [0.079, 0.366, 7.171], [7.422, 3.887, 0.987]], "O": [[4.09, 9.375, 10.613], [9.046, 9.737, 7.243], [5.791, 10.214, 1.9], [4.606, 1.31, 3.798], [4.525, 3.976, 4.862], [8.361, 2.774, 10.266], [2.649, 7.544, 1.985], [3.252, 1.757, 1.179], [6.178, 9.907, 5.551], [9.628, 7.851, 9.646], [7.727, 4.197, 7.477], [0.379, 5.332, 8.615], [2.022, 6.206, 10.568], [5.627, 7.717, 3.008], [6.286, 4.515, 10.0], [1.929, 3.391, 6.71], [9.797, 6.452, 3.283], [8.003, 8.326, 1.716], [7.874, 1.23, 8.319], [1.005, 7.837, 4.311], [2.84, 1.178, 9.111], [4.712, 5.499, 7.246], [5.195, 2.595, 7.559], [9.99, 1.91, 6.003], [6.142, 2.83, 2.24], [7.691, 4.272, 4.587], [7.152, 1.7, 5.294], [2.864, 9.786, 3.004], [9.542, 6.762, 6.98], [0.528, 1.25, 1.727], [10.408, 4.594, 4.832], [4.007, 8.337, 6.227], [3.166, 4.139, 9.219], [1.229, 8.061, 7.98], [6.893, 9.469, 10.216], [8.973, 10.69, 0.299], [9.202, 3.512, 2.479], [7.938, 0.44, 2.667], [10.684, 1.095, 9.155], [5.524, 1.908, 10.238], [1.428, 5.192, 2.737], [5.257, 9.83, 8.211], [6.576, 7.482, 8.337], [4.146, 7.493, 8.811], [10.6, 9.055, 2.207], [8.536, 8.709, 4.364], [1.287, 10.201, 5.748], [5.489, 7.286, 0.447], [6.45, 6.803, 5.846], [1.103, 3.355, 0.115], [1.381, 9.797, 10.664], [3.814, 4.638, 1.438], [3.807, 0.706, 6.263], [1.961, 2.501, 3.769], [7.538, 5.603, 2.157], [1.808, 5.996, 5.705]], "Zn": [[4.62, 0.466, 9.366], [8.114, 8.823, 8.827], [0.749, 2.872, 5.234], [5.204, 2.163, 5.643], [3.256, 4.794, 6.175], [0.477, 4.934, 6.741], [6.306, 0.225, 3.865], [2.006, 8.096, 6.092], [6.05, 5.032, 5.249], [7.716, 6.112, 7.354], [10.276, 9.16, 0.151], [8.508, 3.138, 6.06], [7.637, 2.419, 3.491], [9.745, 0.386, 2.294], [9.414, 8.334, 5.943], [7.619, 0.269, 6.597], [3.94, 3.123, 10.668], [3.233, 2.392, 7.689], [6.639, 8.236, 4.596], [5.199, 1.271, 1.401]]}}, "structure_relaxed_by_dft": {"cubic_cell_side_angstrom": 10.648, "positions_angstrom": {"Al": [[8.967, 1.248, 9.674], [1.492, 8.602, 2.891], [2.5, 5.815, 1.532], [1.515, 4.653, 9.69], [5.122, 7.184, 7.069], [6.653, 7.035, 1.73], [9.227, 8.044, 2.914], [8.756, 4.96, 3.459], [10.498, 7.012, 8.354], [7.43, 9.953, 1.112], [5.479, 8.486, 9.555], [0.675, 5.984, 4.2], [4.67, 9.886, 6.52]], "Hf": [[1.578, 1.134, 10.624], [6.745, 2.907, 8.661], [4.298, 8.725, 1.851]], "In": [[2.401, 8.241, 9.647], [3.967, 3.209, 2.977], [0.584, 3.257, 2.193], [2.636, 0.586, 4.45], [4.654, 5.56, 9.361], [0.121, 0.397, 7.18], [7.385, 3.88, 0.969]], "O": [[4.065, 9.335, 10.566], [9.075, 9.688, 7.185], [5.751, 10.151, 1.886], [4.579, 1.293, 3.764], [4.48, 3.934, 4.856], [8.335, 2.781, 10.2], [2.613, 7.492, 2.028], [3.242, 1.762, 1.176], [6.156, 9.862, 5.525], [9.55, 7.797, 9.584], [7.675, 4.218, 7.408], [0.339, 5.313, 8.583], [1.986, 6.185, 10.521], [5.602, 7.684, 3.026], [6.268, 4.503, 9.934], [1.865, 3.361, 6.713], [9.724, 6.412, 3.276], [7.949, 8.287, 1.702], [7.855, 1.214, 8.266], [0.905, 7.82, 4.344], [2.825, 1.145, 9.076], [4.703, 5.462, 7.175], [5.164, 2.588, 7.516], [9.925, 1.877, 5.98], [6.097, 2.84, 2.224], [7.616, 4.26, 4.579], [7.121, 1.688, 5.264], [2.837, 9.73, 3.013], [9.577, 6.773, 6.858], [0.545, 1.221, 1.769], [10.331, 4.55, 4.826], [3.998, 8.287, 6.168], [3.133, 4.124, 9.16], [1.228, 8.046, 7.938], [6.855, 9.452, 10.149], [8.938, 10.64, 0.3], [9.138, 3.491, 2.474], [7.882, 0.451, 2.636], [0.002, 1.122, 9.136], [5.52, 1.911, 10.183], [1.396, 5.165, 2.735], [5.208, 9.757, 8.16], [6.553, 7.445, 8.316], [4.121, 7.443, 8.756], [10.542, 8.997, 2.191], [8.549, 8.718, 4.352], [1.229, 10.143, 5.704], [5.435, 7.27, 0.466], [6.446, 6.78, 5.836], [1.083, 3.333, 0.127], [1.363, 9.743, 10.626], [3.79, 4.625, 1.418], [3.748, 0.694, 6.234], [1.962, 2.507, 3.758], [7.494, 5.579, 2.15], [1.79, 5.961, 5.668]], "Zn": [[4.617, 0.448, 9.339], [8.074, 8.82, 8.736], [0.732, 2.83, 5.204], [5.177, 2.128, 5.607], [3.21, 4.74, 6.15], [0.419, 4.906, 6.714], [6.269, 0.202, 3.833], [2.038, 8.015, 6.081], [6.008, 4.949, 5.402], [7.762, 6.152, 7.267], [10.211, 9.094, 0.14], [8.48, 3.138, 6.011], [7.589, 2.41, 3.475], [9.701, 0.351, 2.309], [9.715, 8.41, 5.804], [7.657, 0.25, 6.512], [3.937, 3.112, 10.598], [3.206, 2.356, 7.647], [6.688, 8.187, 4.595], [5.184, 1.265, 1.398]]}}, "run_times": ["melt and quench on the learned potential PET-MAD-S 1.6 (with VASP's single points, to correct its pressure), 6 runs (97 to 99 atoms): 2,785 to 5,234 s each on 16 vCPUs (AMD EPYC).", "r²SCAN+rVV10 relaxation in VASP, 6 runs (97 to 99 atoms): 451 to 3,749 s each on 16 vCPUs (AMD EPYC, Intel Xeon).", "r²SCAN response to a field in VASP, 4 runs (97 to 99 atoms): 1,046 to 1,882 s each on 16 vCPUs (AMD EPYC, Intel Xeon).", "r²SCAN+rVV10 force constants in VASP, 4 runs (97 to 99 atoms): 1,126 to 1,796 s each on 16 vCPUs (AMD EPYC, Intel Xeon).", "r²SCAN+rVV10 elastic constants in VASP, 6 runs (97 to 99 atoms): 1,496 to 4,586 s each on 16 vCPUs (AMD EPYC, Intel Xeon).", "HSE06 levels in VASP, 4 runs (97 to 99 atoms): 313 to 390 s each on 16 vCPUs (AMD EPYC, Intel Xeon).", "r²SCAN optical spectrum in VASP, 4 runs (97 to 99 atoms): 816 to 1,779 s each on 16 vCPUs (AMD EPYC, Intel Xeon)."]}